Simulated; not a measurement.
{"formula": "PdSe2", "space_group": "Pbca", "property": "relaxed structure and ground state", "method": {"name": "optB88-vdW", "program": "VASP 6.6.1", "in_general": "The crystal is relaxed with density functional theory in VASP, a plane-wave PAW code, using optB88-vdW, a nonlocal van der Waals functional, with spin. DFT starts from a learned potential's guess (PET-MAD or PET-OMat) where that lies near the starting structure, and from the starting structure too where the guess goes far. A few collinear magnetic orders are tried wherever a moment survives, and the relaxation keeps the starting symmetry unless such an order lowers it. All this is at 0 K, for perfectly ordered crystals, without zero-point energy, spin–orbit coupling or a Hubbard U. VASP gives the energies, forces and stresses, and our own optimiser moves the atoms and the cell, with the stress corrected for the finite cutoff."}, "values": {"volume_Å3_per_atom": 22.21, "density_g_per_cm3": 6.59, "formation_energy_eV_per_atom": -0.262, "band_gap_eV": 0.0, "magnetic_order": "none"}, "structure": {"cell": {"a": 5.876, "b": 5.991, "c": 7.573}, "sites": [["Pd", "4a", 0, 0, 0], ["Se", "8c", 0.1122, 0.1186, 0.4026]], "relaxed_in": "optB88-vdW", "starting_structure": "a measured one from the Crystallography Open Database", "before_relaxation": {"space_group": "Pbca", "cell": {"a": 5.72, "b": 5.8, "c": 7.67}, "sites": [["Pd", "4a", 0, 0, 0], ["Se", "8c", 0.11, 0.12, 0.41]]}}, "measured": ["Measured at an unlisted temperature: a = 5.720 Å, b = 5.800 Å and c = 7.670 Å (Naturwissenschaften 44, 229, 1957; COD 1539273). The relaxed volume is 4.8% larger. In the measured cell, the relaxed fractional coordinates put every atom within 0.06 Å of its measured place."], "notes_on_the_results": {"notes": ["Relaxed PdSe₂: space group Pbca, 12 atoms in the primitive cell, 22.21 Å³ per atom, 6.59 g/cm³", "Neighbours: Pd has 6 Se (2 at 2.49, 2 at 2.50 and 2 at 3.20 Å) [PdSe₄ square, angles 86 to 94°; 4 more Se at 3.74 to 3.84 Å]. Se has 1 Se at 2.44 Å and 3 Pd (1 at 2.49, 1 at 2.50 and 1 at 3.20 Å).", "The strongest bonds, judged by their lengths, form layers, and the shortest contact between those is Pd–Se at 3.20 Å.", "Formation energy: −0.262 eV per atom, from fcc Pd (space group Fm-3m, ferromagnetic in optB88-vdW, unlike the real metal) and trigonal Se (space group P3_121).", "Magnetism: no moments. No lower state came from starting with parallel spins.", "Band gap (optB88-vdW): none, as the valence and conduction bands overlap, by at least 0.36 eV. The density of states at the Fermi level, averaged over about 0.1 eV, is 0.15 per eV per atom."]}, "run_times": {"this_calculation": ["VASP, optB88-vdW single point, 3 runs (12 atoms, light settings): from 46 s (3×3×3 k-mesh, spin-polarised) to 1.8 min (96 k-points, spin-polarised) on 16 vCPUs, summing to 3.5 min.", "The learned potential PET-OMat, finite-difference Hessian to precondition DFT's relaxation, 3 runs (12 atoms): 10 s each on 4 vCPUs (AMD EPYC), summing to 30 s.", "VASP, optB88-vdW relaxation, 3 runs (12 atoms): from 4.5 min (72 k-points, 4 steps) to 7.3 min (200 k-points, 3 steps) on 16 vCPUs (AMD EPYC), summing to 17 min.", "VASP, optB88-vdW single point with band energies (12 atoms, 160 k-points, bands at 427 k-points): 12 min on 16 vCPUs (AMD EPYC).", "Together these used 8.5 vCPU-hours."]}}